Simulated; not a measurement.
{"material": "Fm-3m Pd(111) on Fm-3m Ni(111)", "family": "joints between two conductors", "design": {"substrate": "Ni", "film": "Pd", "fit": 1}, "method": "One abrupt interface between two stoichiometric slabs in vacuum, at 0 K, with the film strained to the substrate. Indices are on the axes of each space group's standard setting. Each crystal was relaxed beforehand in r²SCAN+rVV10 in VASP. The learned potential PET-MAD ranked its faces and endings, and with D3 chose the arrangement, and but for magnetic metals and some other magnets set the film's thinning and inner displacements and each slab's far face, which DFT holds as they are. r²SCAN+rVV10 in our DFT code (PAW, 480 eV, dipole correction) relaxed up to 6 Å on each side of the interface, and the same atoms of each slab alone, for up to three pairs of endings. The values are those of the pair with the highest work of separation less the cost of its two cuts, which is the potential's less what the bare slabs gain in DFT.", "check_against_measurements": {"summary": "The works were compared with published values for 30 pairs. The 6 pairs of solid elements, whose values rest on estimated surface energies, were 0.27 J/m² off (root mean square), but the 24 of a metal on a carbide, nitride or boride, mostly measured as liquid drops and then raised by 28% (the median by which the solid metals' calculated surface energies exceed their liquids' measured surface tensions), were 1.3 J/m² too high on average, and their differences hardly beat predicting none (1.15 against 1.26 J/m²). The work functions of 41 faces, nearly all of elements, were 0.31 eV off, and 0.11 eV too low on average. Works between other compounds, and the distance, are unchecked. About a fifth of the library was added after this comparison: most of its magnets, ordered alloys and semimetals, every crystal of over 24 atoms, and those with Pr, Nd or a noble gas.", "properties": {"work of separation": {"bar": "missed, with an error in a change of 1.18 J/m², against a bar of 0.45 and 1.44 for predicting no change", "least_change_taken_as_resolved": "1.45 J/m²"}, "contact potential": {"bar": "missed, with an error in a change of 0.41 eV, against a bar of 0.30 and 0.82 for predicting no change", "least_change_taken_as_resolved": "0.45 eV"}}}, "warnings": ["Nothing tests how far the two crystals would react in time, or whether this interface could be grown. Other faces, endings or oxygen contents can give very different values."], "caution": "Some of these results are doubtful; see the notes after them.", "substrate": {"formula": "Ni", "space_group": "Fm-3m", "lattice_lengths_A": [3.469, 3.469, 3.469], "face": "(111)", "cells_in_the_ending": 1, "outer_planes_before_relaxing": "Ni, Ni at 2.0 Å", "bare_work_function_eV": 4.98}, "film": {"formula": "Pd", "space_group": "Fm-3m", "lattice_lengths_A": [3.897, 3.897, 3.897], "face": "(111)", "cells_in_the_ending": 1, "outer_planes_before_relaxing": "Pd, Pd at 2.3 Å", "note": "The lattice lengths are the unstrained crystal's, and the bare levels the strained film's.", "bare_work_function_eV": 5.25}, "fit": "3 cells of Pd(111) on 4 of Ni(111), with [11-2] along [10-1], in 20.8 Å² and 42 atoms; the film is strained by +2.8% and +2.8% in the plane and −2.4% along its normal", "values": {"work_of_separation_J_per_m2": 4.24, "shortest_distance_across_A": 2.35, "contact_potential_eV": 0.27}, "standard_errors": {}, "definitions": {"work_of_separation_J_per_m2": "The energy to part the interface into two relaxed slabs, with the film still strained.", "shortest_distance_across_A": "The shortest distance between an atom of the substrate and one of the film.", "contact_potential_eV": "The film's work function less the substrate's, on the bare faces that join."}, "search": ["the learned potential PET-MAD, with D3's dispersion, relaxed 32 placings, and has a work of separation of 4.17 J/m² for this one", "in the search, ferromagnetic Ni kept its bulk's structure throughout"], "other_endings": [], "bonding": "shortest distance across 2.35 Å (Pd–Ni, the film's atom first); contacts within 1.17 times their covalent radii and 0.7 Å of both atoms' shortest: Pd–Ni 33.6 per nm² at 2.35–2.58 Å", "structure": {"cell_A": [[4.906, 0.0, 0.0], [-2.453, 4.249, 0.0], [0.0, 0.0, 38.4]], "symbols": "Ni Ni Ni Ni Ni Ni Ni Ni Ni Ni Ni Ni Ni Ni Ni Ni Ni Ni Ni Ni Ni Ni Ni Ni Pd Pd Pd Pd Pd Pd Pd Pd Pd Pd Pd Pd Pd Pd Pd Pd Pd Pd", "substrate_atoms": 24, "positions_from_the_learned_potential_A": [[1.23, 0.71, 7.64], [0.0, 1.42, 9.64], [0.0, 0.0, 11.64], [1.23, 0.71, 13.64], [-0.0, 1.42, 15.65], [0.0, 0.0, 17.65], [-0.0, 2.83, 7.64], [-1.23, 3.54, 9.64], [-1.23, 2.12, 11.64], [-0.0, 2.83, 13.64], [-1.23, 3.54, 15.65], [-1.23, 2.12, 17.65], [3.68, 0.71, 7.64], [2.45, 1.42, 9.64], [2.45, -0.0, 11.64], [3.68, 0.71, 13.64], [2.45, 1.42, 15.65], [2.45, -0.0, 17.65], [2.45, 2.83, 7.64], [1.23, 3.54, 9.64], [1.23, 2.12, 11.64], [2.45, 2.83, 13.64], [1.23, 3.54, 15.65], [1.23, 2.12, 17.65], [4.5, 0.68, 30.76], [2.86, 3.51, 28.57], [3.68, 2.1, 26.41], [4.49, 0.69, 24.23], [2.85, 3.54, 22.06], [1.22, 0.7, 19.81], [2.04, 2.1, 30.76], [2.86, 0.68, 28.57], [1.23, 3.51, 26.41], [2.04, 2.1, 24.23], [2.85, 0.67, 22.06], [3.67, 2.11, 19.96], [-0.41, 3.52, 30.76], [0.41, 2.1, 28.57], [1.23, 0.68, 26.41], [-0.41, 3.52, 24.23], [0.43, 2.11, 22.05], [1.22, 3.53, 19.82]], "relaxed_positions_A": [[1.23, 0.71, 7.64], [0.0, 1.42, 9.64], [0.0, 0.0, 11.64], [1.22, 0.71, 13.64], [0.01, 1.41, 15.64], [-0.01, 0.0, 17.67], [0.0, 2.83, 7.64], [-1.23, 3.54, 9.64], [-1.23, 2.12, 11.64], [-0.0, 2.83, 13.65], [-1.23, 3.55, 15.64], [-1.23, 2.12, 17.54], [3.68, 0.71, 7.64], [2.45, 1.42, 9.64], [2.45, 0.0, 11.64], [3.68, 0.71, 13.65], [2.44, 1.41, 15.64], [2.45, -0.01, 17.67], [2.45, 2.83, 7.64], [1.23, 3.54, 9.64], [1.23, 2.12, 11.64], [2.45, 2.83, 13.65], [1.22, 3.54, 15.67], [1.23, 2.13, 17.67], [4.49, 0.68, 30.8], [2.85, 3.51, 28.6], [3.67, 2.1, 26.44], [4.49, 0.69, 24.25], [2.85, 3.53, 22.05], [1.22, 0.7, 19.81], [2.04, 2.1, 30.8], [2.85, 0.68, 28.6], [1.22, 3.51, 26.44], [2.04, 2.1, 24.25], [2.85, 0.68, 22.05], [3.68, 2.12, 19.89], [-0.42, 3.51, 30.8], [0.4, 2.09, 28.6], [1.22, 0.68, 26.44], [-0.41, 3.52, 24.25], [0.42, 2.11, 22.05], [1.23, 3.54, 19.82]], "largest_force_eV_per_A": 0.026}, "notes_on_the_results": {"warnings": ["The joined cell's moment differs from its parts' by more than an interface usually changes it, so the work includes a change of magnetic state."]}, "run_times": ["structure search with the learned potential PET-MAD and D3 (42 atoms): 93 s on 16 vCPUs (Intel Xeon).", "r²SCAN+rVV10 relaxation of a slab in our DFT code, 3 runs (18 to 42 atoms): 36 to 339 s each on 16 vCPUs (AMD EPYC, Intel Xeon).", "r²SCAN+rVV10 single point of a slab in our DFT code, 3 runs (18 to 42 atoms): 17 to 517 s each on 16 vCPUs (AMD EPYC, Intel Xeon)."]}